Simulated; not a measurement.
{"material": "A free film of monoclinic (P2₁/c) Hf0.5Zr0.5O2 with (111) faces, 6 layers of cations thick, at its crystal's own lattice, bare, doped with 1 × (1 Si for Hf) in the cell", "series": ["A free film of Hf0.5Zr0.5O2, 6 layers of cations thick, with 4 in each, at its crystal's own lattice, doped with 1 × (1 Si for Hf) in the cell. What changes is the phase and its face.", "A free film of a compound in the phase monoclinic (P2₁/c) with (111) faces, 6 layers of cations thick, at its crystal's own lattice, bare, doped with 1 × (1 Si for the host's cation) in the cell. What changes is the compound.", "A free film of monoclinic (P2₁/c) Hf0.5Zr0.5O2 with (111) faces, 6 layers of cations thick, at its crystal's own lattice, bare, doped with 1 × (a dopant's neutral group) in the cell. What changes is the dopant."], "method": "Plane-wave PAW DFT in VASP 6.6.1, with static nuclei and a 600 eV cutoff, on a neutral periodic film of Zr12Hf11SiO48 with 14 Å of vacuum and a dipole correction. It was cut from the crystal's r²SCAN+rVV10 structure (indexed on a cell of 5.107, 5.209 and 5.268 Å at 90.0°, 99.2° and 90.0°), with a face of 7.295 × 7.409 Å at 115.0°. Hf and Zr fill alternate planes, which cross the film. Energies are on a 1×2 k-mesh that is shifted off Γ. Levels are on a 2×2 one with Γ, which can miss a band's edge, and so are HSE06's energies, as differences from r²SCAN+rVV10's. One-shot HSE06 is HSE06's energy and levels on r²SCAN+rVV10's orbitals, without self-consistency. There is no vibrational energy, substrate or electrode. The cell has 24 cation sites, 4 in each layer, so the dopants aren't dilute. At each depth the learned potential PET-MAD, with an electrostatic term of ours, searched their sites and surroundings, from the undoped film's r²SCAN+rVV10 structure. The dopants stay in the named layers of cations, or for an anion beside them, and anything that only balances their charge may lie about a layer further. The middle is only 2 layers under a face's, so it isn't the bulk. It is both central layers, which dopants may share, so the sign of the vacuum's step there can depend on which the search took. A dopant may also take a Zr's place, and that Zr then takes a nearby Hf's in its layer. r²SCAN+rVV10 relaxed the lowest few, with every atom free and steps from PET-MAD, and the other functionals' values are single points on the lowest that keeps the phase, or failing that the lowest. For the solution energy the undoped film takes up 1 cation of α-cristobalite and gives off 1 cation of monoclinic HfO2. By our own mark, a doped film keeps its phase if the bonds of the half of its cations that lie furthest from the dopants are, as vectors, within 0.16 Å of the undoped film's on average.", "known_errors": ["r²SCAN+rVV10's segregation energies, against 4 estimated from annealed surfaces (Y in ZrO2 and Al2O3, Ca in MgO and Mg in Al2O3): 143% off on average (our mark is 50%), and 3 are too large in size; 4 of 4 have the right sign. This missed our marks. Their trends across dopants, and the solution energies, are unchecked.", "The crystals' ionisation energies in HSE06, one-shot or self-consistent, against 9 from photoemission on oxides and GaN: 7% off on average (our mark is 10%), and 3 are too large in size; the changes between them are 71% off (mark 50%), and 24 of 27 go the right way. This missed our marks.", "A search with twice the effort, from another seed, found a lower form, by over 0.05 eV a cell, in 3 of 35 of the dopants' depths that keep their phase. The largest gain was 1.05 eV a cell, or 70% of their mean solution energy.", "In PBEsol, Quantum ESPRESSO's energies for each area differ from VASP's by 1.1% on average, in 82 of our bare films.", "On average over the 306 of our bare Hf0.5Zr0.5O2 films that had both, one-shot HSE06 differs from self-consistent HSE06 by 0.2% in the energy for each area, +0.05 eV (+0.6%) in the ionisation energy and +0.13 eV (+2.4%) in the gap.", "A dopant's own empty level may be further off. One-shot gaps are wider than self-consistent ones by 10% in TiO2, 32% in CeO2, and within 5% of them in our other compounds that had both.", "A doped film often has several nearly tied forms, and which is lowest can change the vacuum's step by 1 eV, or as much as its whole size."], "doubts": ["Some of these results are doubtful; see the notes after them."], "thickness_at_the_crystal's_density_nm": 1.69, "segregation_energy_eV_per_Si": {"about": "The film's energy with the dopants there, over that with them in its middle.", "in the top layer": {"r²SCAN+rVV10": -1.905, "r²SCAN": -1.817, "PBEsol": -1.785, "LDA": -1.984, "one-shot HSE06": -1.832, "methods_agree_on_the_sign": "yes"}, "in the second layer": {"r²SCAN+rVV10": -0.605, "r²SCAN": -0.546, "PBEsol": -0.555, "LDA": -0.749, "one-shot HSE06": -0.632, "methods_agree_on_the_sign": "yes"}}, "about_the_edges": "Against the vacuum beside each face. The film's own edges are its last filled and first empty levels, wherever in the film they lie.", "the_undoped_film's_own_edges_eV": {"r²SCAN+rVV10": {"top": {"ionisation_energy": 7.12, "electron_affinity": 2.91}, "bottom": {"ionisation_energy": 7.14, "electron_affinity": 2.93}, "gap": 4.21}, "one-shot HSE06": {"top": {"ionisation_energy": 7.87, "electron_affinity": 2.46}, "bottom": {"ionisation_energy": 7.89, "electron_affinity": 2.48}, "gap": 5.41}}, "about_the_sites": "Coordinations are Hoppe's effective ones, with their weighted bond lengths, and charges are Bader's.", "with_the_dopants": {"in the top layer": {"search": "PET-MAD relaxed 177 starts, of which 0 left the phase, and r²SCAN+rVV10 relaxed 4. Of PET-MAD's starts, 3 came from the forms that like dopants or hosts take. The others ended +0.77, +0.89 and +1.06 eV from this one.", "r²SCAN+rVV10_change_in_the_bonds_far_from_them_A": 0.01, "that_change_in_each_layer_from_the_top_A": [0.6, 0.14, 0.05, 0.02, 0.01, 0.0], "solution_energy_eV_per_Si": {"r²SCAN+rVV10": 0.25, "r²SCAN": 0.369, "PBEsol": 0.279, "LDA": 0.099, "one-shot HSE06": 0.433, "methods_agree_on_the_sign": "yes"}, "change_from_the_undoped_film_in_the_top's_vacuum_over_the_bottom's_eV": {"r²SCAN+rVV10": 0.33, "r²SCAN": 0.33, "PBEsol": 0.31, "LDA": 0.3}, "the_film's_own_edges_eV": {"r²SCAN+rVV10": {"top": {"ionisation_energy": 7.26, "electron_affinity": 3.22}, "bottom": {"ionisation_energy": 6.95, "electron_affinity": 2.91}, "gap": 4.04}, "one-shot HSE06": {"top": {"ionisation_energy": 8.04, "electron_affinity": 2.77}, "bottom": {"ionisation_energy": 7.73, "electron_affinity": 2.46}, "gap": 5.27}}, "r²SCAN+rVV10_sites": [{"what": "Si", "depth_under_the_top_layer_A": 0.11, "coordination": 3.9, "bond_A": 1.644, "bader_charge_e": 3.19}]}, "in the second layer": {"search": "PET-MAD relaxed 189 starts, of which 0 left the phase, and r²SCAN+rVV10 relaxed 2. Of PET-MAD's starts, 2 came from the forms that like dopants or hosts take. The others ended +0.02 eV from this one.", "r²SCAN+rVV10_change_in_the_bonds_far_from_them_A": 0.03, "that_change_in_each_layer_from_the_top_A": [0.3, 0.35, 0.13, 0.05, 0.03, 0.01], "solution_energy_eV_per_Si": {"r²SCAN+rVV10": 1.55, "r²SCAN": 1.64, "PBEsol": 1.51, "LDA": 1.333, "one-shot HSE06": 1.633, "methods_agree_on_the_sign": "yes"}, "change_from_the_undoped_film_in_the_top's_vacuum_over_the_bottom's_eV": {"r²SCAN+rVV10": -0.01, "r²SCAN": -0.01, "PBEsol": -0.02, "LDA": -0.02}, "the_film's_own_edges_eV": {"r²SCAN+rVV10": {"top": {"ionisation_energy": 6.87, "electron_affinity": 2.78}, "bottom": {"ionisation_energy": 6.89, "electron_affinity": 2.81}, "gap": 4.08}, "one-shot HSE06": {"top": {"ionisation_energy": 7.62, "electron_affinity": 2.33}, "bottom": {"ionisation_energy": 7.65, "electron_affinity": 2.35}, "gap": 5.3}}, "r²SCAN+rVV10_sites": [{"what": "Si", "depth_under_the_top_layer_A": 3.25, "coordination": 4.0, "bond_A": 1.655, "bader_charge_e": 3.2}]}, "in the middle": {"search": "PET-MAD relaxed 194 starts, of which 0 left the phase, and r²SCAN+rVV10 relaxed 3. Of PET-MAD's starts, 4 came from the forms that like dopants or hosts take. The others ended +0.03 and +0.06 eV from this one.", "r²SCAN+rVV10_change_in_the_bonds_far_from_them_A": 0.06, "that_change_in_each_layer_from_the_top_A": [0.04, 0.13, 0.4, 0.18, 0.08, 0.04], "solution_energy_eV_per_Si": {"r²SCAN+rVV10": 2.155, "r²SCAN": 2.186, "PBEsol": 2.064, "LDA": 2.083, "one-shot HSE06": 2.265, "methods_agree_on_the_sign": "yes"}, "change_from_the_undoped_film_in_the_top's_vacuum_over_the_bottom's_eV": {"r²SCAN+rVV10": -0.43, "r²SCAN": -0.43, "PBEsol": -0.38, "LDA": -0.38}, "the_film's_own_edges_eV": {"r²SCAN+rVV10": {"top": {"ionisation_energy": 6.71, "electron_affinity": 2.79}, "bottom": {"ionisation_energy": 7.15, "electron_affinity": 3.23}, "gap": 3.92}, "one-shot HSE06": {"top": {"ionisation_energy": 7.46, "electron_affinity": 2.31}, "bottom": {"ionisation_energy": 7.9, "electron_affinity": 2.76}, "gap": 5.14}}, "r²SCAN+rVV10_sites": [{"what": "Si", "depth_under_the_top_layer_A": 5.43, "coordination": 4.0, "bond_A": 1.665, "bader_charge_e": 3.19}]}}, "r²SCAN+rVV10_structure_with_the_dopants_in_the_top_layer": {"cell_A": [[7.295, 0.0, 0.0], [-3.13, 6.715, 0.0], [0.0, 0.0, 30.1]], "fractional_positions": {"O": "0.6140 0.6621 0.7676; 0.5306 0.1458 0.7626; 0.1730 0.2887 0.7601; 0.9964 0.5492 0.7597; 0.7958 0.9811 0.7191; 0.2058 0.8851 0.7180; 0.3212 0.5813 0.7083; 0.7187 0.5110 0.7002; 0.9834 0.3418 0.6824; 0.3522 0.2555 0.6806; 0.5171 0.9605 0.6685; 0.9362 0.8388 0.6597; 0.1604 0.6660 0.6270; 0.5667 0.5323 0.6205; 0.1118 0.1715 0.6152; 0.7624 0.2602 0.6097; 0.6960 0.9059 0.5906; 0.3375 0.0061 0.5834; 0.8844 0.6466 0.5722; 0.2899 0.5024 0.5672; 0.5272 0.3338 0.5342; 0.9291 0.1804 0.5279; 0.4776 0.8278 0.5208; 0.1303 0.9282 0.5121; 0.0538 0.5639 0.4961; 0.7023 0.6670 0.4881; 0.2512 0.3137 0.4799; 0.6538 0.1632 0.4746; 0.8919 0.9948 0.4400; 0.2928 0.8385 0.4342; 0.8386 0.4828 0.4257; 0.4937 0.5886 0.4178; 0.4166 0.2264 0.4024; 0.0669 0.3278 0.3942; 0.6141 0.9719 0.3864; 0.0164 0.8209 0.3806; 0.2499 0.6569 0.3458; 0.6548 0.5059 0.3392; 0.2030 0.1429 0.3323; 0.8489 0.2420 0.3251; 0.7966 0.8853 0.3082; 0.4342 0.9881 0.3036; 0.9719 0.6127 0.2870; 0.3697 0.4817 0.2864; 0.5978 0.3106 0.2501; 0.0227 0.1810 0.2432; 0.5748 0.8018 0.2418; 0.2248 0.9063 0.2324", "Hf": "0.4672 0.3680 0.7425; 0.2512 0.9831 0.6526; 0.8138 0.0502 0.6507; 0.6112 0.6489 0.5556; 0.1745 0.7173 0.5538; 0.9744 0.3048 0.4623; 0.5384 0.3766 0.4599; 0.3384 0.9665 0.3697; 0.9003 0.0344 0.3659; 0.6879 0.6109 0.2753; 0.2829 0.7225 0.2732", "Zr": "0.4987 0.8873 0.7362; 0.8967 0.7587 0.7331; 0.2827 0.4565 0.6410; 0.8385 0.5272 0.6382; 0.6436 0.1171 0.5498; 0.2048 0.1878 0.5461; 0.0048 0.7752 0.4544; 0.5693 0.8488 0.4521; 0.3630 0.4368 0.3604; 0.9311 0.5073 0.3565; 0.7467 0.0976 0.2658; 0.2823 0.1572 0.2637", "Si": "0.0958 0.4297 0.7322"}}, "notes_on_the_results": {"doubts": ["With the host's own atoms put back, the film with the dopants in the top layer relaxes in PET-MAD to 0.49 eV over the undoped film, so its values probably include a lasting rearrangement of the host."]}, "run_times": ["a crystal's r²SCAN+rVV10 relaxation in VASP, with steps from PET-MAD, 2 runs (12 atoms): 255 to 473 s each on 16 vCPUs (AMD EPYC).", "a search of the faces with the learned potential PET-MAD, 2 runs (72 atoms): 347 to 479 s each on 16 vCPUs (AMD EPYC, Intel Xeon).", "a film's r²SCAN+rVV10 relaxation in VASP, with steps from PET-MAD, 11 runs (72 atoms): 765 to 2,170 s each on 16 vCPUs (AMD EPYC, Intel Xeon).", "a search of the dopants' sites with the learned potential PET-MAD, 6 runs (72 atoms): 114 to 236 s each on 32 vCPUs (AMD EPYC, Intel Xeon).", "a search of the dopants' sites with the learned potential PET-MAD, 3 runs (72 atoms): 55 to 90 s each on 8 vCPUs (AMD EPYC).", "a film's single points in VASP, in r²SCAN+rVV10, r²SCAN, PBEsol and the LDA, with Bader's charges by critic2, 4 runs (72 atoms): 1,563 to 2,632 s each on 16 vCPUs (AMD EPYC, Intel Xeon).", "a film's one-shot HSE06 single point in VASP, after one in r²SCAN+rVV10, 4 runs (72 atoms): 1,139 to 1,531 s each on 32 vCPUs (AMD EPYC, Intel Xeon).", "a crystal's single points in VASP, in r²SCAN+rVV10, r²SCAN, PBEsol and the LDA, with Bader's charges by critic2, 2 runs (12 atoms): 203 to 268 s each on 8 vCPUs (AMD EPYC).", "a crystal's one-shot HSE06 single point in VASP, after one in r²SCAN+rVV10, 3 runs (12 atoms): 104 to 264 s each on 8 vCPUs (AMD EPYC).", "a crystal's r²SCAN+rVV10 relaxation in VASP, with steps from PET-MAD (12 atoms): 447 s on 8 vCPUs (AMD EPYC).", "a crystal's single points in VASP, in r²SCAN+rVV10, r²SCAN, PBEsol and the LDA, with Bader's charges by critic2 (12 atoms): 176 s on 16 vCPUs (AMD EPYC)."]}